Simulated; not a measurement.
{"material": "amorphous SiO₂/largely crystalline HfO₂ with an oxide layer of 75% Tc and 25% Nb", "family": "dipole layers between amorphous silica and largely crystalline hafnia", "design": {"dopant": "Nb", "codopant": "Tc", "share": 75}, "added_cations_1e14_per_cm2": {"Nb": 1.81, "Tc": 5.44}, "method": "Learned potentials made this structure. NEP89 quenched the two films, and PET-MAD relaxed them, and then, with every mass set to 25 u, melted the middle of the stack at 5000 K, held it at 3200 K for 4.5 ps, cooled it to 1400 K in 9 ps and then to 100 K, and relaxed it. r²SCAN at 500 eV (PAW, Γ point, dipole correction) then relaxed it for up to 12 steps, towards 0.12 eV/Å. Atoms tagged 0 stayed where the potentials put them, and those tagged 2 moved as one body. The undoped stacks' and crystalline oxides' values were calculated beforehand in the DFT code, with the same PAW files. A threshold shift is the vacuum step of a blank, which is the same stack with a layer of HfO₂, less this stack's. In trials with Tc alone, no chain of bonds joined the silica to the hafnia in 8 of 11 cells. The shift of such a cell is that of two separate faces with the oxide between them, and not of a bonded gate stack.", "check_against_measurements": "This method missed its check: for six elements, differences between mean shifts were 0.32 V off, where 0.25 was allowed and predicting no change gives 0.44. That supports a large change's direction, and not its size. The other quantities are unchecked. No measured shift was compared for Nb. No measured shift was compared for Tc.", "limits": "There is no silicon channel, gate metal or fixed charge, and the layer was put at the interface by hand. The potentials have no explicit long-range electrostatics. PET-MAD's energies favour large dipoles more than r²SCAN's do, so it probably exaggerates differences between layers. The slab's free faces can set its gap. The melt's height is fixed by an assumed volume for each oxide, which the added thickness mostly repeats.", "note": "This is one small glass. Its step scatters from glass to glass by 0.6 to 1.2 V, depending on the layer, so only the mean of many is a prediction. A state's shares are as the DFT code divides it among the atoms, and another division would give other shares.", "zero_of_the_shifts": "The blank only adds HfO₂ to HfO₂, which should shift nothing, yet its vacuum step lies 0.26 ± 0.05 V from that of the stack with no layer, for an unknown cause. So the zero of these shifts is unsure by about that much, and those from the blank were mostly more negative than the measured ones.", "r2SCAN": {"vacuum_step_hafnia_less_silica_eV": -3.038, "slab_gap_eV": 1.742, "highest_filled_state_shares": {"O": 0.97, "Si": 0.03, "Hf": 0.0, "Nb": 0.0, "Tc": 0.0}, "lowest_empty_state_shares": {"O": 0.47, "Si": 0.0, "Hf": 0.0, "Nb": 0.06, "Tc": 0.46}, "threshold_shift_V": 1.094, "largest_force_left_eV_per_angstrom": 0.081, "dopants": {"Nb": {"effective_coordination_number": 5.92, "oxygen_bond_angstrom": 2.002, "share_of_its_oxygens_on_Si": 0.0, "share_of_its_oxygens_on_Hf": 0.75}, "Tc": {"effective_coordination_number": 3.85, "oxygen_bond_angstrom": 1.712, "share_of_its_oxygens_on_Si": 0.0, "share_of_its_oxygens_on_Hf": 0.29}}, "Si_O_Si_bridges": 48, "oxygens_on_one_Si": 0, "O_O_bonds": 0}, "structure_from_the_learned_potentials": {"cell_angstrom": [10.5, 10.5, 32.0], "elements": "O O O O O Si Si O Si Si Si Si O O O O O O Si O O O Si O Si Si O Si Si O O O O O O Si O O O O Si O O O O Si Si Si O O O Si Si Si O O O O O O O Si O O O Si O O Si Si O O Hf Hf O Hf Hf O Hf O O O O O Hf O O O O Hf O O Hf Hf Hf Hf Hf O Hf O O Hf Hf O O O O O O O O Hf O O Hf O Hf O O O O O Hf O O Hf O O O O O Hf O O O O Hf O Hf O O O Hf O O O O Nb Nb O O O O O O Tc Tc O O O Tc O O O O O Tc O O O O O O Tc O Tc O O", "tags": "1110001010101101001111000100110001011100111010110101001111011100011100002121211222111211111221211111222121112222222222212111111221222111211212221111111111111111111111111111111111", "positions_angstrom": [[7.349, 0.636, 9.969], [1.262, 7.91, 9.768], [7.279, 9.345, 17.349], [3.056, 2.138, 5.384], [9.836, 2.84, 7.677], [6.588, 8.017, 8.633], [9.529, 7.057, 12.305], [6.633, 6.939, 7.429], [2.801, 8.238, 9.429], [5.746, 5.693, 6.941], [5.806, 3.578, 11.394], [9.728, 3.36, 6.122], [9.441, 9.666, 10.429], [3.474, 1.646, 13.342], [7.892, 8.933, 8.479], [2.675, 0.343, 11.231], [4.562, 0.267, 6.551], [6.863, 2.815, 7.617], [6.586, 6.634, 11.581], [1.849, 2.729, 11.643], [6.886, 2.498, 11.962], [6.581, 7.385, 10.129], [1.737, 2.535, 6.217], [1.404, 1.349, 7.294], [3.181, 6.99, 6.797], [0.671, 6.412, 10.014], [0.522, 5.616, 8.626], [4.098, 9.515, 7.418], [9.504, 10.037, 11.997], [3.808, 9.369, 13.097], [2.936, 9.624, 8.569], [5.341, 8.984, 8.307], [10.031, 4.957, 6.247], [0.187, 0.639, 12.156], [1.696, 6.51, 6.396], [1.327, 1.274, 11.184], [3.684, 8.18, 10.762], [2.753, 6.955, 12.958], [3.284, 7.019, 8.431], [5.412, 4.876, 8.303], [3.847, 0.337, 12.391], [0.647, 1.547, 9.75], [6.442, 5.044, 11.3], [1.871, 3.975, 6.986], [4.41, 3.721, 12.187], [6.883, 3.196, 6.022], [1.687, 5.756, 12.698], [3.001, 3.119, 12.714], [3.531, 8.483, 6.295], [2.264, 4.404, 13.431], [0.426, 2.668, 5.262], [3.896, 7.916, 12.35], [5.512, 3.273, 8.417], [0.095, 1.511, 8.249], [9.749, 6.655, 10.734], [7.934, 6.819, 12.479], [1.62, 5.594, 11.061], [0.153, 6.174, 13.132], [6.562, 4.777, 5.892], [5.362, 0.432, 11.779], [8.044, 0.152, 12.424], [8.494, 10.194, 9.251], [9.449, 0.382, 8.151], [4.343, 6.039, 6.217], [8.344, 2.953, 5.414], [6.901, 0.917, 11.536], [5.437, 2.913, 9.956], [5.357, 7.22, 12.468], [0.892, 5.282, 7.087], [4.426, 1.811, 6.175], [4.299, 2.592, 7.598], [5.72, 2.302, 5.327], [7.395, 1.749, 26.308], [0.399, 2.719, 22.634], [2.142, 0.606, 26.728], [0.389, 7.89, 22.621], [3.894, 1.756, 26.308], [5.638, 9.428, 23.052], [9.101, 0.126, 21.395], [2.139, 5.86, 26.736], [0.392, 3.009, 24.729], [9.142, 8.299, 26.677], [9.19, 6.812, 22.783], [0.821, 10.125, 14.707], [3.88, 2.766, 22.613], [5.647, 0.606, 26.731], [3.863, 4.131, 21.101], [5.606, 6.821, 22.788], [7.318, 1.272, 21.116], [7.403, 2.758, 22.628], [0.184, 6.729, 17.711], [0.39, 5.535, 24.921], [3.89, 7.01, 26.305], [2.12, 0.172, 21.42], [9.143, 9.667, 25.199], [5.682, 5.343, 21.266], [7.396, 7.942, 22.584], [5.637, 4.127, 23.019], [9.084, 5.319, 21.337], [9.13, 9.363, 23.048], [9.14, 5.858, 26.738], [0.391, 1.752, 26.309], [5.643, 9.67, 25.203], [5.65, 1.579, 22.871], [5.642, 5.862, 26.735], [2.171, 9.362, 22.988], [1.683, 4.742, 19.055], [2.184, 4.164, 23.041], [7.394, 0.284, 24.91], [5.641, 3.048, 26.683], [9.143, 3.044, 26.691], [2.141, 9.673, 25.199], [2.139, 8.301, 26.671], [0.391, 8.261, 24.718], [7.393, 7.006, 26.308], [0.391, 0.288, 24.913], [9.142, 4.416, 25.216], [7.401, 3.007, 24.73], [5.638, 8.302, 26.677], [0.43, 6.704, 20.763], [3.893, 8.262, 24.719], [9.319, 4.931, 19.209], [2.135, 5.306, 21.26], [9.13, 1.617, 22.82], [0.43, 1.248, 21.13], [0.495, 8.391, 19.205], [0.389, 4.16, 21.249], [7.397, 8.256, 24.721], [3.891, 5.534, 24.922], [0.272, 9.221, 21.135], [3.895, 0.288, 24.915], [5.642, 4.422, 25.213], [2.144, 3.047, 26.683], [1.723, 7.641, 15.443], [2.158, 1.653, 22.899], [9.093, 4.138, 23.065], [0.39, 7.008, 26.305], [8.801, 2.403, 18.941], [3.911, 7.894, 22.642], [9.141, 0.601, 26.729], [7.318, 9.356, 21.165], [7.394, 5.534, 24.922], [2.139, 4.42, 25.212], [3.894, 3.009, 24.726], [2.233, 9.629, 19.617], [2.149, 6.793, 22.725], [9.02, 0.932, 16.634], [5.72, 0.199, 21.468], [3.737, 8.323, 19.334], [9.521, 10.276, 19.306], [7.341, 6.69, 17.082], [3.934, 1.177, 21.181], [5.727, 7.803, 19.064], [3.875, 6.697, 20.81], [4.169, 9.184, 21.104], [0.522, 8.795, 15.694], [7.306, 7.916, 18.214], [4.666, 4.178, 16.726], [5.73, 2.372, 18.568], [9.503, 8.132, 15.367], [9.682, 1.196, 18.156], [7.396, 4.069, 21.123], [5.757, 5.129, 19.158], [0.073, 4.139, 16.812], [3.374, 1.442, 18.001], [7.395, 6.543, 21.07], [5.892, 3.939, 17.85], [5.541, 0.845, 16.43], [7.366, 4.005, 17.052], [9.839, 8.613, 12.681], [5.583, 0.058, 19.395], [2.339, 7.342, 18.787], [4.088, 9.321, 17.639], [4.745, 0.507, 17.858], [0.775, 1.72, 18.013], [0.217, 5.071, 18.183], [0.558, 9.352, 17.425], [8.826, 7.852, 19.098]]}, "structure_after_r2SCAN": {"cell_angstrom": [10.5, 10.5, 32.0], "elements": "O O O O O Si Si O Si Si Si Si O O O O O O Si O O O Si O Si Si O Si Si O O O O O O Si O O O O Si O O O O Si Si Si O O O Si Si Si O O O O O O O Si O O O Si O O Si Si O O Hf Hf O Hf Hf O Hf O O O O O Hf O O O O Hf O O Hf Hf Hf Hf Hf O Hf O O Hf Hf O O O O O O O O Hf O O Hf O Hf O O O O O Hf O O Hf O O O O O Hf O O O O Hf O Hf O O O Hf O O O O Nb Nb O O O O O O Tc Tc O O O Tc O O O O O Tc O O O O O O Tc O Tc O O", "tags": "1110001010101101001111000100110001011100111010110101001111011100011100002121211222111211111221211111222121112222222222212111111221222111211212221111111111111111111111111111111111", "positions_angstrom": [[7.368, 0.642, 9.977], [1.253, 7.917, 9.757], [7.119, 9.138, 18.048], [3.056, 2.138, 5.384], [9.836, 2.84, 7.677], [6.588, 8.017, 8.633], [9.517, 7.064, 12.308], [6.633, 6.939, 7.429], [2.794, 8.237, 9.42], [5.746, 5.693, 6.941], [5.806, 3.582, 11.384], [9.728, 3.36, 6.122], [9.438, 9.658, 10.446], [3.476, 1.661, 13.314], [7.892, 8.933, 8.479], [2.693, 0.362, 11.203], [4.562, 0.267, 6.551], [6.863, 2.815, 7.617], [6.568, 6.638, 11.578], [1.822, 2.729, 11.65], [6.885, 2.509, 11.967], [6.575, 7.398, 10.137], [1.737, 2.535, 6.217], [1.404, 1.349, 7.294], [3.181, 6.99, 6.797], [0.665, 6.421, 10.008], [0.522, 5.616, 8.626], [4.098, 9.515, 7.418], [9.508, 10.034, 12.01], [3.811, 9.387, 13.087], [2.936, 9.624, 8.569], [5.341, 8.984, 8.307], [10.031, 4.957, 6.247], [0.226, 0.598, 12.187], [1.696, 6.51, 6.396], [1.327, 1.266, 11.181], [3.658, 8.181, 10.767], [2.716, 6.993, 12.993], [3.284, 7.019, 8.431], [5.412, 4.876, 8.303], [3.857, 0.349, 12.367], [0.626, 1.537, 9.762], [6.444, 5.047, 11.296], [1.871, 3.975, 6.986], [4.397, 3.733, 12.156], [6.883, 3.196, 6.022], [1.678, 5.775, 12.695], [2.994, 3.132, 12.689], [3.531, 8.483, 6.295], [2.265, 4.418, 13.418], [0.426, 2.668, 5.262], [3.875, 7.925, 12.35], [5.512, 3.273, 8.417], [0.095, 1.511, 8.249], [9.748, 6.674, 10.741], [7.919, 6.828, 12.477], [1.619, 5.613, 11.063], [0.141, 6.182, 13.142], [6.562, 4.777, 5.892], [5.377, 0.435, 11.774], [8.057, 0.173, 12.434], [8.503, 10.189, 9.253], [9.449, 0.382, 8.151], [4.343, 6.039, 6.217], [8.344, 2.953, 5.414], [6.913, 0.929, 11.534], [5.442, 2.906, 9.956], [5.33, 7.208, 12.467], [0.892, 5.282, 7.087], [4.426, 1.811, 6.175], [4.299, 2.592, 7.598], [5.72, 2.302, 5.327], [7.211, 1.394, 26.849], [0.216, 2.381, 23.175], [1.958, 0.25, 27.269], [0.201, 7.56, 23.148], [3.71, 1.4, 26.849], [5.45, 9.094, 23.584], [8.931, -0.204, 21.913], [1.955, 5.504, 27.277], [0.208, 2.653, 25.27], [8.958, 7.943, 27.218], [9.01, 6.475, 23.334], [0.804, 9.85, 15.172], [3.691, 2.44, 23.15], [5.463, 0.25, 27.272], [3.683, 3.827, 21.657], [5.408, 6.495, 23.315], [7.142, 0.956, 21.646], [7.226, 2.421, 23.163], [-0.028, 6.407, 18.262], [0.206, 5.179, 25.462], [3.706, 6.654, 26.846], [1.94, -0.156, 21.969], [8.959, 9.311, 25.74], [5.507, 5.015, 21.811], [7.214, 7.614, 23.119], [5.459, 3.786, 23.563], [8.908, 4.996, 21.879], [8.951, 9.026, 23.577], [8.956, 5.502, 27.279], [0.207, 1.396, 26.85], [5.46, 9.315, 25.744], [5.47, 1.24, 23.416], [5.458, 5.506, 27.276], [1.985, 9.024, 23.535], [1.488, 4.438, 19.613], [1.996, 3.818, 23.581], [7.211, -0.072, 25.451], [5.458, 2.692, 27.224], [8.959, 2.688, 27.232], [1.957, 9.317, 25.74], [1.955, 7.945, 27.212], [0.207, 7.905, 25.26], [7.209, 6.651, 26.849], [0.207, -0.068, 25.454], [8.958, 4.061, 25.757], [7.218, 2.651, 25.27], [5.454, 7.946, 27.218], [0.233, 6.38, 21.315], [3.709, 7.906, 25.26], [9.137, 4.54, 19.756], [1.942, 4.984, 21.794], [8.948, 1.27, 23.355], [0.253, 0.934, 21.673], [0.291, 8.108, 19.691], [0.204, 3.836, 21.806], [7.213, 7.9, 25.262], [3.707, 5.178, 25.463], [0.104, 8.905, 21.672], [3.712, -0.068, 25.456], [5.458, 4.066, 25.754], [1.96, 2.691, 27.224], [1.618, 7.34, 15.907], [1.974, 1.309, 23.454], [8.912, 3.793, 23.606], [0.206, 6.653, 26.846], [8.496, 1.956, 19.166], [3.713, 7.571, 23.172], [8.957, 0.245, 27.27], [7.138, 9.034, 21.7], [7.21, 5.178, 25.463], [1.955, 4.064, 25.753], [3.71, 2.654, 25.267], [2.037, 9.32, 20.135], [1.961, 6.456, 23.269], [9.032, 0.427, 16.959], [5.54, -0.115, 22.0], [3.525, 8.011, 19.87], [9.389, 9.952, 19.814], [7.127, 6.502, 17.583], [3.745, 0.878, 21.732], [5.556, 7.505, 19.661], [3.664, 6.399, 21.336], [3.947, 8.887, 21.643], [0.422, 8.508, 16.105], [7.115, 7.643, 18.799], [4.426, 4.041, 17.269], [5.524, 2.096, 18.944], [9.428, 7.878, 15.648], [9.525, 0.786, 18.524], [7.215, 3.743, 21.67], [5.591, 4.827, 19.709], [-0.093, 3.813, 17.355], [3.193, 1.11, 18.438], [7.217, 6.219, 21.625], [5.678, 3.71, 18.329], [5.394, 0.49, 16.937], [7.129, 3.842, 17.506], [9.81, 8.616, 12.734], [5.388, -0.188, 19.952], [2.148, 7.037, 19.295], [3.956, 9.003, 18.191], [4.586, 0.203, 18.366], [0.583, 1.423, 18.51], [0.024, 4.746, 18.724], [0.354, 9.002, 17.89], [8.63, 7.506, 19.685]]}, "run_times": ["melt and quench of 2 cells with the learned potential PET-MAD, 64 runs (178 atoms): 2,289 to 5,426 s each on 4 vCPUs (AMD EPYC, Intel Xeon).", "r²SCAN relaxation, 127 runs (178 atoms): 216 to 880 s each on 16 vCPUs (AMD EPYC, Intel Xeon).", "HSE06 single point, 4 runs (178 atoms): 954 to 1,669 s each on 16 vCPUs (AMD EPYC, Intel Xeon)."]}